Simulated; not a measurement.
{"what": "The least recoil energy that knocks SiBr₃ off a surface, as in sputtering and in the ion step of plasma atomic layer etching", "surface": "bare Si(100), with buckled dimers (p(2×2)), then modified (added Br: 12 in the cell, or 10.2 per nm²)", "kick": "It's given to the group SiBr₃, led by its Si, along the outward normal. All its atoms get the same velocity, whereas a real collision usually hits one. Of a recoil of the Si alone, only 10% would be the motion of the group as a whole, so its threshold could be quite different.", "series": "Other records change the material, its ending, the modifier, its coverage, the kicked atoms or the angle.", "method": "Born–Oppenheimer molecular dynamics in plane-wave PAW DFT, with r²SCAN in VASP, a cutoff of 400 eV and no dipole correction. It has a shifted 2×2 mesh, Gaussian smearing of 0.08 eV, whose free energy it follows, and the PAW files Br, H and Si.", "search": "The kicked atoms are given one common velocity, and the rest start still, at 0 K. Velocity Verlet moves them on VASP's forces, with no thermostat and a time step that keeps each move under about 0.1 Å. As bonds stretch, the electrons are solved again from spin-polarised starts, and a lower state is taken. A trial near the threshold then goes back to about where that state became the lower. The energy that it still gains is added to the outward motion of the kicked atoms and their ligands. A trial ends once the leading atom has turned back, or has come clear, with whatever it carries, by 2.5 Å more than the covalent radii's sum and at least 4 Å, or by 0.8 Å less once it's over the whole slab and pulled by under 0.2 eV/Å. One that does neither in 1.6 ps or 700 steps, or that nears the slab's next image, counts as not leaving. One that is clear counts as leaving if it has energy to spare. That is its kinetic energy along the normal, less the binding that remains and the numerical drift of the total energy, of which a hot molecule, or one with atoms that weren't kicked, is charged only its rise's share. The binding comes from the slab and the fragment calculated apart, each neutral and as it stands. Kicks are tried until one that takes it off and one that doesn't lie within 6%. That assumes that a stronger kick never does less, which can fail where the atom runs into others or can take them with it. Where that seemed likely, a weaker kick was tried too.", "limits": "This is one site and one direction, and counts only the first flight. What leaves is taken to be neutral, and the electrons stay in their lowest state that was found. Their total spin is free to change, which a real flight may be too quick for, and would then cost more. There are no vibrations, which would spread the threshold, and no spin–orbit coupling, which would lower it for a heavy open-shell atom. It isn't the ion energy at which sputtering begins, since an ion passes on only part of its energy, and that has to be turned outwards.", "check_against_measurements": "Three thresholds in r²SCAN were checked against electron-beam damage. A threshold's largest part is the energy to free an atom, which was checked by 24 elements' cohesive energies, without zero-point or spin–orbit terms. In r²SCAN those are a mean of 0.36 eV (6%) off, and the differences between elements 0.51 eV (25%), of which 94% have the right sign. The three thresholds meet the marks that were set beforehand, but those differences miss theirs, of 20%, so a comparison between elemental solids is rough. Si's own cohesive energy is 4.67 eV, 0.2% over its sublimation enthalpy at 298 K (CODATA, 1989). Its bonds to other elements weren't checked.", "slab": "Br₁₂H₁₆Si₅₆, over 118 Å². The slab was cut from the bulk crystal, with 7 atomic layers and an H-capped back. The lowest 2 layers and their H are held. Of the surface before its modification: The p(2×2) buckling stands in for the real face's closely related c(4×2). The modified layer is the lowest, in r²SCAN+rVV10 in our DFT code, of those that learned potentials proposed after 11,281 trial structures. A plasma leaves a layer that is less ordered, and often thicker. Its lattice is r²SCAN+rVV10's, from our DFT code. Its free atoms were relaxed in r²SCAN in VASP, to a largest force of 0.03 eV/Å.", "threshold_in_r²SCAN": {"eV": 2.55, "between_eV": [2.55, 2.69], "found": "where the spare energy vanishes, by interpolation", "the_Si_leaves_just_above_it_as": "SiBr₃", "ratio_to_the_frozen_removal_energy": 1.11}, "the_kicked_atoms": {"about": "In r²SCAN, before the kick. Bonds are judged by distance, up to 1.25 times the covalent radii's sum, but none is counted between a compound's cations, and only one for an H on a non-metal. Bader's charges scatter by about 0.1 e between like atoms, and divide a bond between the host's own atoms unreliably.", "kicked_mass_Da": 267.8, "depth_of_the_Si_under_the_highest_atom_Å": 1.15, "bonds_to_the_rest_Å": {"Si–Si": [2.44]}, "bonds_within_the_group_Å": {"Si–Br": [2.21, 2.22, 2.22]}, "Bader_charges_e": {"the_kicked_Si": 1.81, "the_whole_group": -0.1, "mean_of_the_atoms_that_hold_it": {"Si": 0.18}}, "the_slab's_gap_on_these_k_points_eV": 1.74}, "frozen_removal_energy": {"about": "The energy to take the kicked atoms far away with every atom frozen, theirs and the slab's, as single points on the r²SCAN structure. The slab and the free atoms are each neutral, and each the lowest that a few starting spins led to. The other methods start from r²SCAN's electronic states, and only rVV10 has long-range dispersion. Nothing relaxes, so it's more than a desorption energy.", "eV": {"r²SCAN": 2.31, "r²SCAN+rVV10": 2.74, "PBEsol": 2.44, "RPBE": 1.52, "HSE06": 2.17}, "the_methods": "agree that it costs energy", "spread_eV": 1.22, "spread_%_of_r²SCAN's": 52.9, "moments_in_r²SCAN_μB": {"free SiBr₃": 1, "the slab that is left": 1.0}}, "trials_in_r²SCAN": [{"kick_eV": 2.55, "outcome": "SiBr₃ comes clear, but would fall back", "after_fs": 310, "steps_calculated": 82, "highest_rise_of_the_group's_centre_Å": 2.05, "kinetic_energy_along_the_normal_eV": 0.12, "binding_that_remains_eV": 0.14, "spare_eV": 0.0, "gained_by_changes_of_spin_state_eV": 0.03, "drift_of_the_total_energy_%_of_the_kick": -0.7}, {"kick_eV": 2.69, "outcome": "SiBr₃ leaves", "after_fs": 226, "steps_calculated": 61, "highest_rise_of_the_group's_centre_Å": 1.87, "kinetic_energy_along_the_normal_eV": 0.25, "binding_that_remains_eV": 0.15, "spare_eV": 0.1, "gained_by_changes_of_spin_state_eV": 0.02, "drift_of_the_total_energy_%_of_the_kick": -0.1}, {"kick_eV": 2.911, "outcome": "SiBr₃ leaves", "after_fs": 203, "steps_calculated": 55, "highest_rise_of_the_group's_centre_Å": 1.9, "kinetic_energy_along_the_normal_eV": 0.42, "binding_that_remains_eV": 0.15, "spare_eV": 0.27, "gained_by_changes_of_spin_state_eV": 0.02, "drift_of_the_total_energy_%_of_the_kick": 0.1}, {"kick_eV": 3.528, "outcome": "SiBr₃ leaves", "after_fs": 179, "steps_calculated": 49, "highest_rise_of_the_group's_centre_Å": 2.06, "kinetic_energy_along_the_normal_eV": 0.97, "binding_that_remains_eV": 0.13, "spare_eV": 0.85, "gained_by_changes_of_spin_state_eV": 0.04, "drift_of_the_total_energy_%_of_the_kick": -0.2}], "the_slowest_flight_that_left": {"about": "In r²SCAN, after the kick of 2.69 eV. The rise, the kinetic energy and the pull are along the normal, for the centre of mass of the kicked atoms with any ligands that hung on them, less any that have broken away. Their moment is that within the PAW spheres, which hold only part of it.", "columns": ["fs", "rise_Å", "kinetic_energy_eV", "the_cell's_potential_energy_eV", "pull_back_eV_per_Å", "moment_μB"], "rows": [[39.58, 0.53, 2.12, 0.49, 1.62, 0.0], [83.3, 1.01, 1.27, 1.28, 1.82, 0.0], [150.87, 1.51, 0.45, 1.98, 1.33, 0.0]], "hardest_pull_eV_per_Å": 1.83, "at_a_rise_of_Å": 0.89, "as_SiBr₃_comes_clear": {"angle_from_the_normal_deg": 12, "kinetic_energy_of_its_sideways_motion_eV": 0.01, "kinetic_energy_of_its_rotation_and_vibration_eV": 0.06, "kinetic_energy_of_the_slab_eV": 0.2, "largest_move_of_an_atom_of_the_slab_Å": 0.41}}, "tests_of_the_method": {"The frozen removal energy in r²SCAN on a Γ-centred 3×3 mesh": {"eV": 2.31, "difference_eV": 0.0, "difference_%": 0.0}}, "structure": {"about": "In Å, with atoms counted from 0.", "cell": [[10.872, 0.0, 0.0], [0.0, 10.872, 0.0], [0.0, 0.0, 27.2]], "symbols": ["Si", "Si", "Si", "Si", "Si", "Si", "Si", "Si", "Si", "Si", "Si", "Si", "Si", "Si", "Si", "Si", "H", "H", "H", "H", "H", "H", "H", "H", "H", "H", "H", "H", "H", "H", "H", "H", "Si", "Si", "Si", "Si", "Si", "Si", "Si", "Si", "Si", "Si", "Si", "Si", "Si", "Si", "Si", "Si", "Si", "Si", "Si", "Si", "Si", "Si", "Si", "Si", "Si", "Si", "Si", "Si", "Si", "Si", "Si", "Si", "Si", "Si", "Si", "Si", "Si", "Si", "Si", "Si", "Br", "Br", "Br", "Br", "Br", "Br", "Br", "Br", "Br", "Br", "Br", "Br"], "positions": [[5.436, 5.436, 2.928], [8.154, 8.154, 2.928], [5.436, 0.0, 2.928], [8.154, 2.718, 2.928], [0.0, 5.436, 2.928], [2.718, 8.154, 2.928], [0.0, 0.0, 2.928], [2.718, 2.718, 2.928], [9.513, 6.795, 4.287], [1.359, 9.513, 4.287], [9.513, 1.359, 4.287], [1.359, 4.077, 4.287], [4.077, 6.795, 4.287], [6.795, 9.513, 4.287], [4.077, 1.359, 4.287], [6.795, 4.077, 4.287], [4.622, 4.638, 2.007], [6.25, 6.233, 2.007], [7.356, 7.339, 2.007], [8.951, 8.968, 2.007], [4.644, 10.056, 2.0], [6.227, 0.815, 2.0], [7.338, 1.927, 2.0], [8.969, 3.509, 2.0], [0.791, 6.251, 2.0], [10.08, 4.62, 2.0], [3.533, 8.945, 2.0], [1.903, 7.362, 2.0], [0.814, 0.798, 2.007], [10.057, 10.074, 2.007], [1.92, 1.904, 2.007], [3.515, 3.532, 2.007], [8.145, 5.443, 5.592], [0.014, 8.148, 5.656], [8.122, 0.021, 5.674], [10.86, 2.709, 5.639], [2.703, 5.438, 5.63], [5.434, 8.172, 5.641], [2.763, 10.866, 5.624], [5.441, 2.692, 5.683], [1.38, 6.783, 7.033], [4.158, 9.585, 7.038], [1.39, 1.328, 6.941], [4.021, 4.056, 6.975], [6.818, 6.802, 6.941], [9.513, 9.529, 6.974], [6.775, 1.35, 7.146], [9.435, 4.065, 6.95], [-0.068, 5.384, 8.292], [2.787, 8.21, 8.31], [0.032, -0.005, 8.308], [2.662, 2.707, 8.358], [5.452, 5.398, 8.216], [8.176, 8.15, 8.31], [5.456, 10.867, 8.626], [8.149, 2.757, 8.471], [4.346, 6.961, 9.505], [7.107, 9.528, 9.913], [3.808, 1.348, 9.868], [6.659, 4.098, 9.752], [9.431, 6.675, 9.654], [1.326, 9.414, 9.684], [10.035, 1.814, 9.582], [0.763, 3.562, 9.464], [-0.312, 1.426, 14.084], [6.064, 7.682, 10.956], [2.031, 0.234, 11.127], [5.276, 2.714, 11.121], [7.639, 5.865, 10.943], [10.611, 8.209, 10.912], [9.055, 9.882, 11.432], [-0.32, 0.893, 11.698], [8.177, 5.296, 13.019], [4.47, 3.651, 12.96], [-2.239, 2.157, 14.881], [0.189, -0.403, 15.231], [6.736, 1.269, 12.006], [1.209, 2.892, 14.777], [2.951, 5.796, 10.77], [0.641, 3.993, 11.683], [8.206, 9.322, 13.427], [0.601, -3.332, 12.852], [5.128, -3.171, 12.978], [3.118, 10.614, 13.006]], "held_atoms": [0, 1, 2, 3, 4, 5, 6, 7, 8, 9, 10, 11, 12, 13, 14, 15, 16, 17, 18, 19, 20, 21, 22, 23, 24, 25, 26, 27, 28, 29, 30, 31], "kicked_atoms": [64, 74, 75, 77], "direction_of_the_kick": [0, 0, 1], "moves_of_over_0.2_Å_by_the_end_of_the_trial_at_2.69_eV": {"Si 63": [0.02, 0.01, 0.22], "Si 64": [-0.04, -0.08, 2.16], "Si 70": [-0.08, 0.02, 0.2], "Br 74": [-0.12, -0.13, 1.93], "Br 75": [-0.05, -0.21, 1.86], "Br 76": [0.11, 0.14, 0.3], "Br 77": [0.0, -0.02, 1.73], "Br 79": [0.13, -0.18, 0.33], "Br 80": [0.17, 0.12, 0.35], "Br 83": [-0.2, 0.04, 0.32]}}, "run_times": ["r²SCAN relaxation in VASP (84 atoms): 375 s on 32 vCPUs (AMD EPYC).", "single point in VASP (r²SCAN), 8 runs (80 to 84 atoms): 80 to 471 s each on 32 vCPUs (AMD EPYC, Intel Xeon).", "single points of a free atom or molecule in VASP, in several spin states (r²SCAN), 5 runs (4 atoms): 53 to 174 s each on 16 vCPUs (AMD EPYC, Intel Xeon).", "a leg of a r²SCAN trajectory in VASP, 4 runs (84 atoms): 2,193 to 4,367 s each on 32 vCPUs (AMD EPYC, Intel Xeon).", "single points in VASP (r²SCAN, r²SCAN+rVV10, PBEsol, RPBE), 2 runs (80 to 84 atoms): 145 to 414 s each on 32 vCPUs (AMD EPYC, Intel Xeon).", "single points of a free atom or molecule in VASP, in several spin states (r²SCAN, r²SCAN+rVV10, PBEsol, RPBE) (4 atoms): 194 s on 16 vCPUs (AMD EPYC).", "r²SCAN single point in VASP, with Bader's charges by critic2 (84 atoms): 143 s on 32 vCPUs (AMD EPYC).", "single points in VASP (r²SCAN, HSE06), 2 runs (80 to 84 atoms): 1,526 to 2,040 s each on 32 vCPUs (AMD EPYC).", "single points of a free atom or molecule in VASP, in several spin states (r²SCAN, HSE06) (4 atoms): 259 s on 16 vCPUs (AMD EPYC)."]}